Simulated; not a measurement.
{"formula": "Ca2NiPdN", "space_group": "P4/mmm", "property": "Bader charges", "method": {"name": "r²SCAN, with Bader's analysis of the density", "program": "our DFT code", "known_error": "In our tests on over 100 crystals, our DFT code's and VASP's mean charges of an element differed by 0.01 e in the median, and by about 0.3 e at most, in perchlorates, where our DFT code's match a calculation with all the electrons."}, "notes": ["A Bader charge is not an oxidation state: in a salt it's usually smaller, and in an alloy it also counts how the atoms share the space.", "Our own script averages the atoms' charges, and gives any maximum of the density on a bond between two like atoms of a non-metal or metalloid to those atoms.", "Electrons between the atoms, as in an electride, count as an atom's unless the density has a maximum there."], "caution": "The crystal's structure or ground state is in some doubt; see the notes after the results.", "structure": {"cell": {"a": 4.983, "c": 3.519}, "sites": [["Ca", "2e", 0, 0.5, 0.5], ["Ni", "1a", 0, 0, 0], ["Pd", "1c", 0.5, 0.5, 0], ["N", "1b", 0, 0, 0.5]], "relaxed_in": "r²SCAN", "starting_structure": "a calculated one from the Alexandria database"}, "values": {"mean_charges_e": {"Ca": 1.39, "Ni": 0.09, "Pd": -1.36, "N": -1.5}, "mean_basin_volumes_Å3": {"Ca": 13.1, "Ni": 16.9, "Pd": 30.8, "N": 13.4}}, "ground_state": {"method": "r²SCAN", "program": "our DFT code", "energy_above_hull_meV_per_atom": 42, "magnetic_order": "none", "kind_of_order_is_decided_in_this_method": false}, "notes_on_the_results": {"notes": ["The remaining notes are on the crystal's structure and ground state.", "The magnetic order is undecided, since the lowest states are too close to rank with confidence."]}, "run_times": {"this_property": ["Our DFT code, r²SCAN single point with Bader charges (5 atoms, 980 k-points): 13 s on 4 vCPUs (AMD EPYC)."]}}